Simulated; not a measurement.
{"formula": "Au3In4", "space_group": "C2/m", "property": "plasma frequency and Fermi velocity", "method": {"name": "r²SCAN", "program": "The DFT code and BoltzTraP2 26.3.1", "known_error": "In our tests on 28 metals, its plasma frequencies missed the measured ones by 13% in the median and were mostly too high, most of all in the magnets Fe and FeSn, at 1.7 and 2.6 times the measured."}, "notes": ["BoltzTraP2 interpolated the bands from 946 irreducible k-points. The sums over the Fermi surface are at 300 K, without spin–orbit coupling. The plasma frequency is Drude's, unscreened. All electrons are taken to have one mean free path λ, which isn't calculated. Correlations that make electrons heavier are left out."], "values": {"plasma_frequency_eV": 6.96, "rms_fermi_velocity_1e5_m_per_s": 10.8, "resistivity_times_mean_free_path_1e-16_ohm_m2": 11.6, "lowest_plasma_frequency_eV": 5.62, "highest_plasma_frequency_eV": 7.55, "resistivity_times_mean_free_path_along_best_axis_1e-16_ohm_m2": 10.3, "resistivity_times_mean_free_path_along_worst_axis_1e-16_ohm_m2": 15.5}, "structure": {"cell": {"a": 7.676, "b": 4.42, "c": 9.79, "beta": 104.9}, "sites": [["Au", "2a", 0, 0, 0], ["Au", "4i", 0.0974, 0, 0.2925], ["In", "4i", 0.1986, 0, 0.5962], ["In", "4i", 0.3804, 0, 0.1429]], "relaxed_in": "r²SCAN", "starting_structure": "a calculated one from the Alexandria database"}, "ground_state": {"method": "r²SCAN", "program": "dft", "energy_above_hull_meV_per_atom": 1, "magnetic_order": "none"}, "notes_on_the_results": {"notes": ["The plasma frequency is 7.55 eV along a, 7.53 along b and 5.62 normal to the ab plane, with a root mean square of 6.96.", "The resistivity times λ is 10.3 × 10⁻¹⁶ Ω m² along a, 10.4 along b and 15.5 normal to the ab plane, with a harmonic mean of 11.6.", "The remaining notes are on the crystal's structure and ground state.", "The crystal's structure is within 0.1 Å of space group R-3m."]}, "run_times": {"this_property": ["r²SCAN single point with band energies, 5 runs (7 atoms, 288 k-points): from 7 s (bands at 138 k-points) to 19 s (bands at 946 k-points) on 16 vCPUs (AMD EPYC), summing to 64 s.", "BoltzTraP2, band interpolation and Boltzmann transport, 3 runs (7 atoms, 6 bands): from 13 s (138 irreducible k-points) to 19 s (946 irreducible k-points) on 4 vCPUs (Intel Xeon), summing to 45 s.", "Together these used 20 vCPU-minutes."]}}